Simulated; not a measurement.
{"formula": "Sc5Si2Te", "space_group": "I4/mcm", "property": "relaxed structure and formation energy", "method": {"name": "r²SCAN", "program": "dft", "known_error": "On alloys and other crystals with few anions or none in our tests, it missed measured formation enthalpies by 0.05 eV per atom and volumes by 1.5% on average. Its competing phases and elements may have used one too. Put on one zero, their energies agreed within 0.13 meV per atom in nine of ten, but about one magnetic run in fifty ended in another state."}, "notes": ["A learned potential took the relaxation's first steps, and DFT finished it. No distortion of lower symmetry was looked for, except any that an order of spins or orbitals brings, so the crystal may be unstable against one.", "The values with spin–orbit coupling rest on a further run, with no atom moved and the spins started along c. All the others leave it out.", "The hull is built from a list of measured and predicted phases of these elements, in the same method. Most of those were relaxed by a learned potential and then loosely by DFT, which in a few left the potential's cell as it was.", "In our tests the cohesive energies of 22 transition metals missed by 0.4 eV per atom on average, and a compound carries its elements' errors in proportion.", "The states at the Fermi level are averaged over about 0.1 eV.", "A label such as Sc1 counts that element's sites, in the structure's order.", "The formation energy is relative to hcp Sc (ferromagnetic in r²SCAN, unlike the real metal; the moments lower it by about 40 meV per atom), diamond Si and trigonal Te.", "Our list of phases has no other structure of this formula, so none was compared.", "r²SCAN can give a metal moments that are too large, or that the real one lacks, and can choose the wrong order."], "structure": {"cell": {"a": 7.129, "c": 13.013}, "sites": [["Sc", "4c", 0, 0, 0], ["Sc", "16l", 0.1642, 0.6642, 0.1405], ["Si", "8h", 0.3683, 0.8683, 0], ["Te", "4a", 0, 0, 0.25]], "relaxed_in": "r²SCAN", "before_relaxation": {"source": "a calculated one from the Alexandria database", "space_group": "I4/mcm", "cell": {"a": 7.145, "c": 12.975}, "sites": [["Sc", "4c", 0, 0, 0], ["Sc", "16l", 0.1625, 0.6625, 0.14], ["Si", "8h", 0.3655, 0.8655, 0], ["Te", "4a", 0, 0, 0.25]]}}, "values": {"formation_energy_eV_per_atom": -0.841, "energy_above_hull_meV_per_atom": 46, "cohesive_energy_eV_per_atom": 4.81, "band_gap_eV": 0.0, "states_at_fermi_level_per_eV_per_atom": 0.74, "unenhanced_sommerfeld_coefficient_mJ_per_K2_per_mol_of_atoms": 1.76, "density_g_per_cm3": 4.1, "volume_Å3_per_atom": 20.67, "magnetic_order": "ferromagnetic", "kind_of_order_is_decided_in_this_method": true, "net_moment_μB_per_formula_unit": 3.12, "formation_energy_with_spin_orbit_eV_per_atom": -0.838, "band_gap_with_spin_orbit_eV": 0.0, "states_at_fermi_level_with_spin_orbit_per_eV_per_atom": 0.75, "dimensions_of_bonding": 3, "is_polar": false, "nearest_neighbours_Å": {"Si–Si": 2.66, "Sc–Si": 2.75, "Sc–Te": 3.02}, "neighbours": {"Sc1": "4 Si at 2.79 Å, 8 Sc at 3.23 Å and 2 Te at 3.25 Å", "Sc2": "3 Si (1 at 2.75 and 2 at 2.80 Å), 2 Te at 3.02 Å and 11 Sc at 3.23 to 3.77 Å", "Si": "1 Si at 2.66 Å and 8 Sc (2 at 2.75, 2 at 2.79 and 4 at 2.80 Å)", "Te": "10 Sc (8 at 3.02 and 2 at 3.25 Å)"}, "lowest_mixture_of_other_formulas": [{"formula": "Sc5Si3", "space_group": "P6_3/mcm", "share_of_atoms": 0.571, "formation_energy_eV_per_atom": -0.81, "structure_is_from": "the Materials Project"}, {"formula": "Sc6SiTe2", "space_group": "Pnma", "share_of_atoms": 0.321, "formation_energy_eV_per_atom": -0.873, "structure_is_by_analogy": true}, {"formula": "ScTe", "space_group": "P6_3/mmc", "share_of_atoms": 0.107, "formation_energy_eV_per_atom": -1.342, "structure_is_from": "the Materials Project"}], "energy_above_that_mixture_meV_per_atom": 46}, "run_times": {"relaxation_and_ground_state": ["The learned potential PET-MAD, first guess at the structure, which DFT may not use (16 atoms): 14 s on 4 vCPUs (AMD EPYC).", "r²SCAN single point, 3 runs (16 atoms): from 13 s (147 k-points, light settings) to 23 s (128 k-points, spin-polarised, light settings) on 4 vCPUs (AMD EPYC), summing to 53 s.", "r²SCAN single point, 11 runs (spin-polarised): from 10 s (16 atoms, 147 k-points, light settings) to 98 s (32 atoms, 128 k-points) on 16 vCPUs (AMD EPYC), summing to 5.9 min.", "r²SCAN relaxation, 2 runs (spin-polarised): 25 s (16 atoms, 5×5×5 k-mesh, 6 steps) and 81 s (32 atoms, 128 k-points, 5 steps) on 16 vCPUs (AMD EPYC).", "r²SCAN single point, 5 runs (16 atoms, 147 k-points, spin-polarised, light settings): 39 s to 2.4 min each on 16 vCPUs (AMD EPYC), summing to 5.9 min.", "r²SCAN relaxation (32 atoms, 64 k-points, spin-polarised, 7 steps): 3.5 min on 16 vCPUs (AMD EPYC).", "r²SCAN single point with band energies (16 atoms, 288 k-points, bands at 94 k-points, spin-polarised): 34 s on 16 vCPUs (AMD EPYC).", "r²SCAN single point with density of states (16 atoms, 75 k-points, 600-point k-mesh for the density of states, spin-polarised): 18 s on 16 vCPUs (AMD EPYC).", "r²SCAN+SOC single point with density of states (16 atoms, 75 k-points, 600-point k-mesh for the density of states): 2.5 min on 16 vCPUs (AMD EPYC).", "Together these used 5.5 vCPU-hours."]}}